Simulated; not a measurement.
{"material": "P6₃/mmc Be(0001) on P6₃/mcm Sc₅Si₃(0001)", "family": "joints between two conductors", "design": {"substrate": "Sc5Si3", "film": "Be", "fit": 1}, "method": "One abrupt interface between two stoichiometric slabs in vacuum, at 0 K, with the film strained to the substrate. Indices are on the axes of each space group's standard setting. Each crystal was relaxed beforehand in r²SCAN+rVV10 in VASP. The learned potential PET-MAD ranked its faces and endings, and with D3 chose the arrangement, and but for magnetic metals and some other magnets set the film's thinning and inner displacements and each slab's far face, which DFT holds as they are. r²SCAN+rVV10 in our DFT code (PAW, 480 eV, dipole correction) relaxed up to 6 Å on each side of the interface, and the same atoms of each slab alone, for up to three pairs of endings. The values are those of the pair with the highest work of separation less the cost of its two cuts, which is the potential's less what the bare slabs gain in DFT.", "check_against_measurements": {"summary": "The works were compared with published values for 30 pairs. The 6 pairs of solid elements, whose values rest on estimated surface energies, were 0.27 J/m² off (root mean square), but the 24 of a metal on a carbide, nitride or boride, mostly measured as liquid drops and then raised by 28% (the median by which the solid metals' calculated surface energies exceed their liquids' measured surface tensions), were 1.3 J/m² too high on average, and their differences hardly beat predicting none (1.15 against 1.26 J/m²). The work functions of 41 faces, nearly all of elements, were 0.31 eV off, and 0.11 eV too low on average. Works between other compounds, and the distance, are unchecked. About a fifth of the library was added after this comparison: most of its magnets, ordered alloys and semimetals, every crystal of over 24 atoms, and those with Pr, Nd or a noble gas.", "properties": {"work of separation": {"bar": "missed, with an error in a change of 1.18 J/m², against a bar of 0.45 and 1.44 for predicting no change", "least_change_taken_as_resolved": "1.45 J/m²"}, "contact potential": {"bar": "missed, with an error in a change of 0.41 eV, against a bar of 0.30 and 0.82 for predicting no change", "least_change_taken_as_resolved": "0.45 eV"}}}, "warnings": ["Nothing tests how far the two crystals would react in time, or whether this interface could be grown. Other faces, endings or oxygen contents can give very different values."], "substrate": {"formula": "Sc5Si3", "space_group": "P6_3/mcm", "lattice_lengths_A": [7.882, 7.882, 5.826], "face": "(0001)", "cells_in_the_ending": 1, "outer_planes_before_relaxing": "Sc₃Si₃, Sc₂ at 1.5 Å, Sc₃Si₃ at 2.9 Å", "on_the_relaxed_bare_face": "each element's outermost atom lies at a depth of 0.0 Å for Si and 0.0 Å for Sc", "bare_work_function_eV": 4.22}, "film": {"formula": "Be", "space_group": "P6_3/mmc", "lattice_lengths_A": [2.261, 2.261, 3.574], "face": "(0001)", "cells_in_the_ending": 1, "outer_planes_before_relaxing": "Be, Be at 1.8 Å", "note": "The lattice lengths are the unstrained crystal's, and the bare levels the strained film's.", "bare_work_function_eV": 5.43}, "fit": "12 cells of Be(0001) on 1 of Sc₅Si₃(0001), with [1-100] along [11-20], in 53.8 Å² and 104 atoms; the film is strained by +0.6% and +0.6% in the plane and +0.1% along its normal", "values": {"work_of_separation_J_per_m2": 2.47, "shortest_distance_across_A": 2.35, "contact_potential_eV": 1.21}, "standard_errors": {}, "definitions": {"work_of_separation_J_per_m2": "The energy to part the interface into two relaxed slabs, with the film still strained.", "shortest_distance_across_A": "The shortest distance between an atom of the substrate and one of the film.", "contact_potential_eV": "The film's work function less the substrate's, on the bare faces that join."}, "search": ["the learned potential PET-MAD, with D3's dispersion, relaxed 48 placings of 3 pairs of endings, and has a work of separation of 2.55 J/m² for this one", "Sc₅Si₃ ends, before relaxing and in one cell of its face, in Sc₃Si₃, Sc₂ at 1.5 Å, Sc₃Si₃ at 2.9 Å", "Be ends, before relaxing and in one cell of its face, in Be, Be at 1.8 Å"], "other_endings": ["in the same DFT with Sc₅Si₃ ending in Sc₂, Sc₃Si₃ at 1.5 Å, Sc₂ at 2.9 Å, which ranks 0.28 J/m² behind: contact potential +2.95 eV and work of separation 2.19 J/m², with a bare work function of 2.47 eV for Sc₅Si₃ and Be–Sc nearest across (its joined cell's furthest atom, of Be, moved 0.27 Å)", "in the same DFT with Sc₅Si₃ ending in Sc, Sc₃Si₃ at 1.5 Å, Sc₂ at 2.9 Å (the cut goes through a plane of Sc₂, and leaves it partly filled, with Sc), which ranks 0.54 J/m² behind: contact potential +2.70 eV and work of separation 1.92 J/m², with a bare work function of 2.73 eV for Sc₅Si₃ and Be–Sc nearest across (its joined cell's furthest atom, of Sc, moved 0.70 Å)"], "bonding": "shortest distance across 2.35 Å (Be–Si, the film's atom first); contacts within 1.17 times their covalent radii and 0.7 Å of both atoms' shortest: Be–Si 11.2 per nm² at 2.35 Å, Be–Sc 16.7 per nm² at 2.48–2.80 Å", "structure": {"cell_A": [[7.882, 0.0, 0.0], [-3.941, 6.826, 0.0], [0.0, 0.0, 34.56]], "symbols": "Sc Sc Sc Sc Sc Si Si Si Sc Sc Sc Sc Sc Si Si Si Sc Sc Sc Sc Sc Si Si Si Sc Sc Sc Sc Sc Si Si Si Be Be Be Be Be Be Be Be Be Be Be Be Be Be Be Be Be Be Be Be Be Be Be Be Be Be Be Be Be Be Be Be Be Be Be Be Be Be Be Be Be Be Be Be Be Be Be Be Be Be Be Be Be Be Be Be Be Be Be Be Be Be Be Be Be Be Be Be Be Be Be Be", "substrate_atoms": 32, "positions_from_the_learned_potential_A": [[0.01, 4.56, 6.78], [3.94, 2.28, 6.78], [-0.96, 1.67, 8.39], [-2.01, 6.83, 8.38], [2.98, 5.15, 8.39], [-2.36, 4.09, 8.12], [4.73, 0.0, 8.12], [1.58, 2.74, 8.12], [3.94, 2.28, 9.65], [0.0, 4.55, 9.65], [-2.98, 5.16, 11.15], [5.96, 0.0, 11.15], [0.97, 1.67, 11.15], [-1.54, 2.68, 11.1], [3.09, 0.0, 11.1], [2.4, 4.15, 11.1], [-0.0, 4.55, 12.56], [3.94, 2.28, 12.56], [6.92, 1.66, 13.98], [-2.03, 6.83, 13.98], [2.98, 5.17, 13.97], [-2.38, 4.12, 13.97], [4.76, 0.0, 13.97], [1.56, 2.7, 13.97], [3.94, 2.28, 15.6], [-0.0, 4.55, 15.6], [-2.93, 5.08, 16.59], [5.87, 0.0, 16.58], [1.01, 1.76, 16.6], [-1.49, 2.58, 16.69], [2.98, 0.0, 16.69], [2.45, 4.25, 16.69], [-1.33, 6.82, 27.78], [-0.67, 5.68, 25.95], [-1.33, 6.81, 24.17], [-0.67, 5.68, 22.38], [-1.32, 6.82, 20.57], [-0.67, 5.66, 18.69], [0.64, 3.4, 27.78], [1.3, 2.26, 25.95], [0.64, 3.4, 24.17], [1.3, 2.26, 22.41], [0.64, 3.41, 20.62], [1.31, 2.28, 19.01], [-1.33, 4.54, 27.78], [-0.67, 3.4, 25.95], [-1.33, 4.54, 24.17], [-0.67, 3.4, 22.38], [-1.32, 4.55, 20.62], [-0.65, 3.42, 18.69], [4.58, 5.68, 27.78], [5.24, 4.54, 25.95], [4.58, 5.68, 24.17], [5.24, 4.54, 22.41], [4.58, 5.69, 20.63], [5.25, 4.54, 19.0], [0.64, 1.13, 27.78], [-2.64, 6.81, 25.95], [0.64, 1.13, 24.17], [-2.64, 6.82, 22.39], [0.64, 1.12, 20.63], [-2.63, 6.82, 18.73], [6.55, 2.27, 27.78], [7.21, 1.13, 25.95], [6.55, 2.26, 24.17], [7.21, 1.13, 22.39], [6.55, 2.27, 20.57], [7.21, 1.14, 18.72], [4.58, 3.4, 27.78], [5.24, 2.26, 25.95], [4.58, 3.4, 24.17], [5.24, 2.27, 22.38], [4.58, 3.4, 20.62], [5.23, 2.26, 18.69], [2.61, 6.82, 27.78], [3.27, 5.68, 25.95], [2.61, 6.81, 24.17], [3.27, 5.68, 22.39], [2.63, 6.82, 20.63], [3.27, 5.68, 18.72], [4.58, 1.13, 27.78], [1.3, 6.81, 25.95], [4.58, 1.13, 24.17], [1.3, 6.82, 22.41], [4.59, 1.14, 20.62], [1.29, 6.82, 19.0], [2.61, 2.27, 27.78], [3.27, 1.13, 25.95], [2.61, 2.26, 24.17], [3.27, 1.12, 22.38], [2.62, 2.26, 20.62], [3.27, 1.16, 18.7], [2.61, 4.54, 27.78], [3.27, 3.4, 25.95], [2.61, 4.54, 24.17], [3.27, 3.4, 22.38], [2.61, 4.54, 20.56], [3.29, 3.39, 18.69], [0.64, 5.68, 27.78], [1.3, 4.54, 25.95], [0.64, 5.68, 24.17], [1.3, 4.54, 22.38], [0.64, 5.67, 20.61], [1.28, 4.55, 18.69]], "relaxed_positions_A": [[0.01, 4.56, 6.78], [3.94, 2.28, 6.78], [-0.96, 1.67, 8.39], [-2.01, 6.83, 8.38], [2.98, 5.15, 8.39], [-2.36, 4.09, 8.12], [4.73, 0.0, 8.12], [1.58, 2.74, 8.12], [3.94, 2.28, 9.65], [0.0, 4.55, 9.65], [-2.98, 5.16, 11.15], [5.96, 0.0, 11.15], [0.97, 1.67, 11.15], [-1.54, 2.68, 11.1], [3.09, 0.0, 11.1], [2.4, 4.15, 11.1], [-0.0, 4.55, 12.57], [3.94, 2.28, 12.57], [6.93, 1.66, 13.96], [-2.03, 6.83, 13.96], [2.99, 5.17, 13.95], [-2.38, 4.12, 13.99], [4.76, 0.0, 13.99], [1.56, 2.71, 13.99], [3.94, 2.28, 15.59], [0.0, 4.55, 15.59], [-2.91, 5.05, 16.64], [5.83, 0.0, 16.64], [1.03, 1.79, 16.65], [-1.5, 2.59, 16.7], [2.99, 0.0, 16.7], [2.45, 4.24, 16.7], [-1.33, 6.82, 27.88], [-0.67, 5.68, 26.06], [-1.32, 6.82, 24.27], [-0.67, 5.69, 22.46], [-1.32, 6.82, 20.62], [-0.66, 5.66, 18.73], [0.64, 3.41, 27.88], [1.3, 2.27, 26.06], [0.65, 3.4, 24.27], [1.3, 2.27, 22.5], [0.65, 3.41, 20.69], [1.3, 2.26, 19.07], [-1.33, 4.54, 27.88], [-0.67, 3.4, 26.06], [-1.32, 4.54, 24.27], [-0.67, 3.4, 22.46], [-1.32, 4.55, 20.68], [-0.65, 3.42, 18.73], [4.58, 5.68, 27.88], [5.24, 4.54, 26.06], [4.59, 5.68, 24.27], [5.25, 4.55, 22.5], [4.59, 5.69, 20.71], [5.24, 4.55, 19.06], [0.64, 1.13, 27.88], [-2.64, 6.82, 26.06], [0.65, 1.13, 24.27], [-2.63, 6.82, 22.47], [0.64, 1.13, 20.72], [-2.64, 6.82, 18.78], [6.56, 2.27, 27.88], [7.21, 1.13, 26.06], [6.56, 2.27, 24.27], [7.21, 1.13, 22.47], [6.56, 2.27, 20.62], [7.22, 1.13, 18.78], [4.58, 3.41, 27.88], [5.24, 2.27, 26.06], [4.59, 3.4, 24.27], [5.25, 2.27, 22.46], [4.59, 3.41, 20.68], [5.23, 2.26, 18.72], [2.61, 6.82, 27.88], [3.27, 5.68, 26.06], [2.62, 6.82, 24.27], [3.27, 5.68, 22.47], [2.63, 6.82, 20.71], [3.28, 5.68, 18.77], [4.58, 1.13, 27.88], [1.3, 6.82, 26.06], [4.59, 1.13, 24.27], [1.31, 6.82, 22.5], [4.59, 1.13, 20.68], [1.31, 6.82, 19.06], [2.61, 2.27, 27.88], [3.27, 1.13, 26.06], [2.62, 2.27, 24.27], [3.27, 1.13, 22.46], [2.62, 2.27, 20.69], [3.28, 1.15, 18.73], [2.61, 4.54, 27.88], [3.27, 3.4, 26.06], [2.62, 4.54, 24.27], [3.27, 3.41, 22.46], [2.62, 4.55, 20.62], [3.29, 3.39, 18.73], [0.64, 5.68, 27.88], [1.3, 4.54, 26.06], [0.65, 5.68, 24.27], [1.31, 4.54, 22.46], [0.65, 5.68, 20.68], [1.29, 4.55, 18.72]], "largest_force_eV_per_A": 0.011}, "run_times": ["structure search with the learned potential PET-MAD and D3 (104 atoms): 215 s on 16 vCPUs (AMD EPYC).", "r²SCAN+rVV10 relaxation of a slab in our DFT code, 7 runs (32 to 104 atoms): 76 to 479 s each on 16 vCPUs (AMD EPYC, Intel Xeon).", "r²SCAN+rVV10 single point of a slab in our DFT code, 7 runs (32 to 104 atoms): 35 to 316 s each on 16 vCPUs (AMD EPYC, Intel Xeon)."]}